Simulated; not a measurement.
{"title": "Mg in place of Ga, by its depth in GaN(10-10), strained by +3.0% in its plane", "sort": "surface segregation", "process": "epitaxy on GaN from the vapour, or its doping, pretreatment or contamination", "equation": "Mg (deep) + Ga (shallow) → Mg (shallow) + Ga (deep)", "surface": "GaN(10-10), strained by +3.0% in its plane: the unreconstructed m-plane. It is clean.", "series": [{"series": "surface segregation, as the strain changes (dopant: Mg; its sublattice: cation sites; crystal: GaN; face: (10-10); cover: none)", "what_changes": "the strain", "here": "strained by +3.0% in its plane"}, {"series": "surface segregation, as the dopant changes (its sublattice: cation sites; crystal: GaN; face: (10-10); cover: none; strain: strained by +3.0% in its plane)", "what_changes": "the dopant", "here": "Mg"}], "method": {"slab": "The slab has 10 atomic layers, and was built, before its strain, at the bulk's r²SCAN+rVV10 lattice constants. Its lowest two layers are held, as is the underside's ending of H. The top's reconstruction and cover were chosen, and weren't tested against others. The dopant was relaxed from the lattice's sites. No other form, such as an interstitial, was searched for. For this record DFT relaxed all but the 48 held atoms of the slab's 176 (Ga₇₉MgN₈₀H₁₆), in a periodic cell of 13.09 by 10.66 Å at 90° (1.40 nm²) that is 25 Å high.", "dft": "Plane-wave PAW DFT in our DFT code, with a cutoff of 510 eV (around which the plane waves fade out), a 2×2 mesh of k-points shifted from Γ by 0.5 and 0.5 of a step, Gaussian smearing of 0.02 eV and a dipole correction. Structures were converged on r²SCAN+rVV10's own forces, to 0.03 eV/Å unless a doubt says otherwise, by our optimiser, in which a learned potential only chooses the next point. Each energy is then a single point with a search for lower electronic states, magnetic ones included. The values in HSE06-D3(BJ), rev-vdW-DF2 and RPBE are such single points on r²SCAN+rVV10's structures, and not those methods' own minima or saddles. RPBE has no dispersion term, so can put a state that dispersion binds, as it does a large adsorbed molecule, far too high.", "search": "Each slab was relaxed by DFT from the built lattice, with no search for rebuilt forms, so a lower form may exist."}, "known_errors": ["This sort of step missed our check against measurements. Against 6 measured segregation enthalpies on Si(001) and Ge(001), r²SCAN+rVV10 was off by 0.29 eV on average (53% of their mean size), and too low in 4. On the same structures the error was 0.30 eV (53%) in HSE06-D3(BJ), 0.26 eV (47%) in rev-vdW-DF2, 0.28 eV (51%) in RPBE. Of 9 differences over 0.3 eV between those cases, r²SCAN+rVV10 had the right sign in 8, and was off by 0.39 eV (72%) on average. The references are all one laboratory's, from growth that may not have reached equilibrium, and no compound was checked.", "On our structures, mostly of non-metals, VASP's single points repeated 133 of r²SCAN+rVV10's barriers to 0.008 eV on average (1% of their mean size), and 159 reaction energies to 0.012 eV (1%). A finer k-mesh moved such values by under 0.01 eV on average (under 1%), and by 0.17 eV at most.", "Segregation energies can depend more on the k-mesh than that average, where the dopant gives a carrier. A dopant can also give its carrier to the surface's own states, and its energy then needn't have levelled off by the deep reference's layer.", "Energies are electronic ones, extrapolated to no smearing, with no zero-point, thermal or entropy terms and no spin–orbit coupling. They hold for this slab and coverage, and the slab's size wasn't varied for this case."], "doubts": ["Some of these results are doubtful; see the notes after them."], "values": [{"quantity": "segregation energy to the top atomic layer", "definition": "The neutral slab's energy with the Mg atom there, less that with it in the sixth atomic layer, so it's negative where the shallower site is favoured. There is one Mg atom to 140 Å² of the face, so neither state is the dilute bulk's. A state whose carrier was spread out was also relaxed from the structure and moments of one in which it's trapped.", "eV": {"r²SCAN+rVV10": -1.03, "HSE06-D3(BJ)": -1.41, "rev-vdW-DF2": -0.71, "RPBE": -0.7}, "agreement": "The slab's 3 methods with dispersion agree on the sign, and span 0.70 eV, or 68% of r²SCAN+rVV10's value. RPBE, without dispersion, has the same sign as r²SCAN+rVV10."}, {"quantity": "segregation energy to the second atomic layer", "definition": "As for the value before, at this site.", "eV": {"r²SCAN+rVV10": 0.02, "HSE06-D3(BJ)": -0.34, "rev-vdW-DF2": 0.18, "RPBE": 0.16}, "agreement": "The slab's 3 methods with dispersion disagree on the sign, and span 0.52 eV."}, {"quantity": "segregation energy to the third atomic layer", "definition": "As for the value before, at this site.", "eV": {"r²SCAN+rVV10": -0.41, "HSE06-D3(BJ)": -0.61, "rev-vdW-DF2": -0.35, "RPBE": -0.34}, "agreement": "The slab's 3 methods with dispersion agree on the sign, and span 0.26 eV, or 63% of r²SCAN+rVV10's value. RPBE, without dispersion, has the same sign as r²SCAN+rVV10."}, {"quantity": "segregation energy to the fourth atomic layer", "definition": "As for the value before, at this site.", "eV": {"r²SCAN+rVV10": -0.08, "HSE06-D3(BJ)": -0.41, "rev-vdW-DF2": 0.04, "RPBE": -0.01}, "agreement": "The slab's 3 methods with dispersion disagree on the sign, and span 0.45 eV."}], "notes": ["HSE06-D3(BJ)'s values are less sure, since the program warned of the state “Mg in the sixth atomic layer” (unconfirmed state)."], "states": {"about": "All of these are r²SCAN+rVV10's, unless a key names another method. An atom's number is its place in the cell, and a bonded neighbour is any atom within about 1.3 times the sum of the covalent radii, which at a saddle can be a mere contact. Atoms' moments are Hirshfeld's. A slab's gap and edges are those of the whole thin slab at its k-points, surface states and underside included, so they aren't the material's own. Those points omit Γ, so they can overstate even the slab's gap, and serve only to compare states. The dipole is the whole cell's, and is positive where its positive end is on top.", "each": [{"state": "Mg in the top atomic layer", "formula": "Ga₇₉MgN₈₀H₁₆", "forms_relaxed_by_dft": 1, "bonded_neighbours_Å": {"Mg2": "N23 2.01, N22 2.01, N6 2.04"}, "bader_charges_e": {"Mg2": 1.7}, "moments_muB": {"cell": 1.0, "N6": 0.78}, "gap_eV": {"r²SCAN+rVV10": 1.05, "HSE06-D3(BJ)": 1.99}, "band_edges_from_the_vacuum_eV": {"r²SCAN+rVV10": {"highest_filled": -5.48, "lowest_empty": -4.43}, "HSE06-D3(BJ)": {"highest_filled": -5.87, "lowest_empty": -3.87}}, "dipole_e_Å": 0.42, "positions_Å": "Mg2 4.91 2.61 19.13; N6 4.91 4.65 19.01; N22 3.19 1.94 18.33; N23 6.63 1.94 18.33"}, {"state": "Mg in the second atomic layer", "formula": "Ga₇₉MgN₈₀H₁₆", "forms_relaxed_by_dft": 1, "bonded_neighbours_Å": {"Mg18": "N13 1.98, N22 2.04, N14 2.05, N46 2.15"}, "bader_charges_e": {"Mg18": 1.7}, "moments_muB": {"cell": 1.0, "N14": 0.71}, "gap_eV": {"r²SCAN+rVV10": 0.45, "HSE06-D3(BJ)": 1.31}, "band_edges_from_the_vacuum_eV": {"r²SCAN+rVV10": {"highest_filled": -5.53, "lowest_empty": -5.08}, "HSE06-D3(BJ)": {"highest_filled": -5.88, "lowest_empty": -4.57}}, "dipole_e_Å": 0.25, "positions_Å": "N13 1.53 -0.74 19.25; N14 4.98 -0.76 19.03; Mg18 3.18 0.03 18.47; N22 3.27 2.07 18.36; N46 3.29 -0.71 16.46"}, {"state": "Mg in the third atomic layer", "formula": "Ga₇₉MgN₈₀H₁₆", "forms_relaxed_by_dft": 1, "bonded_neighbours_Å": {"Mg34": "N53 2.04, N54 2.04, N38 2.10, N22 2.18"}, "bader_charges_e": {"Mg34": 1.69}, "moments_muB": {"cell": 1.0, "N6": 0.29, "N5": 0.21, "N38": 0.15}, "gap_eV": {"r²SCAN+rVV10": 0.09, "HSE06-D3(BJ)": 0.62}, "band_edges_from_the_vacuum_eV": {"HSE06-D3(BJ)": {"highest_filled": -5.92, "lowest_empty": -5.29}}, "dipole_e_Å": 0.34, "positions_Å": "N22 3.27 1.92 18.49; Mg34 3.27 2.64 16.44; N38 3.27 4.74 16.46; N53 1.55 1.95 15.59; N54 4.99 1.95 15.59"}, {"state": "Mg in the fourth atomic layer", "formula": "Ga₇₉MgN₈₀H₁₆", "forms_relaxed_by_dft": 1, "bonded_neighbours_Å": {"Mg50": "N46 2.04, N78 2.05, N54 2.08, N47 2.13"}, "bader_charges_e": {"Mg50": 1.7}, "moments_muB": {"cell": 1.0, "N15": 0.53, "N47": 0.26}, "gap_eV": {"r²SCAN+rVV10": 0.32, "HSE06-D3(BJ)": 1.11}, "band_edges_from_the_vacuum_eV": {"r²SCAN+rVV10": {"highest_filled": -5.54, "lowest_empty": -5.22}, "HSE06-D3(BJ)": {"highest_filled": -5.89, "lowest_empty": -4.77}}, "dipole_e_Å": 0.4, "positions_Å": "N46 3.18 -0.71 16.53; N47 6.68 -0.73 16.56; Mg50 4.89 -0.01 15.65; N54 4.91 2.07 15.63; N78 4.92 -0.71 13.72"}, {"state": "Mg in the sixth atomic layer", "formula": "Ga₇₉MgN₈₀H₁₆", "forms_relaxed_by_dft": 2, "bonded_neighbours_Å": {"Mg82": "N110 2.06, N77 2.07, N78 2.07, N86 2.08"}, "bader_charges_e": {"Mg82": 1.7}, "moments_muB": {"cell": 0.99}, "gap_eV": {"r²SCAN+rVV10": 0.06, "HSE06-D3(BJ)": 0.21}, "band_edges_from_the_vacuum_eV": {"HSE06-D3(BJ)": {"highest_filled": -5.95, "lowest_empty": -5.74}}, "dipole_e_Å": 0.35, "positions_Å": "N77 1.55 -0.71 13.81; N78 5.00 -0.71 13.81; Mg82 3.27 0.00 12.92; N86 3.27 2.08 12.91; N110 3.27 -0.72 11.00"}]}, "notes_on_the_results": {"doubts": ["In the deep reference the dopant's carrier is spread out, while with the dopant in some shallower sites it's trapped on one other atom. Those values include that trapping, which a hybrid tends to favour.", "In at least one state a carrier lies partly on the slab's held underside, so the energies may differ from a thick crystal's.", "The program warned of the electronic state or energy of the state “Mg in the sixth atomic layer” (unconfirmed state)."]}, "run_times": ["r²SCAN+rVV10 relaxation in our DFT code, with the learned potential PET-MAD choosing the steps, 6 runs (176 atoms): 586 to 1,657 s each on 32 vCPUs (AMD EPYC, Intel Xeon).", "r²SCAN+rVV10 single point in our DFT code, with a search for lower electronic states, 6 runs (176 atoms): 217 to 651 s each on 32 vCPUs (AMD EPYC, Intel Xeon).", "rev-vdW-DF2 single point in our DFT code, with a search for lower electronic states, 5 runs (176 atoms): 170 to 491 s each on 32 vCPUs (AMD EPYC, Intel Xeon).", "RPBE single point in our DFT code, with a search for lower electronic states, 5 runs (176 atoms): 160 to 291 s each on 32 vCPUs (AMD EPYC, Intel Xeon).", "HSE06-D3(BJ) single point in our DFT code, with a search for lower electronic states, 5 runs (176 atoms): 35 to 138 s each on one H200."]}